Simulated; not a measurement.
{"formula": "Ti2MoCo", "space_group": "P4/mmm", "property": "altermagnetism and spin splitting", "method": {"name": "r²SCAN", "program": "dft", "known_error": "Its classing of a given order agreed with a second analysis for all 137 antiferromagnets in our tests, so it is as sure as the calculated order and structure."}, "notes": ["The remaining notes are on the crystal's structure and ground state.", "r²SCAN puts the magnetic metals Cr, Fe and Co too low in energy beside many of their compounds, so one that has been made can seem unstable, most of all where that element is among its competing phases.", "r²SCAN can give a metal moments that are too large, or that the real one lacks, and can choose the wrong order."], "caution": "The crystal's structure or ground state is in some doubt; see the notes after the results.", "values": {"is_altermagnet": false, "largest_spin_moment_within_a_sphere_μB": 1.25}, "structure": {"cell": {"a": 3.077, "c": 6.135}, "sites": [["Ti", "2g", 0, 0, 0.2578], ["Mo", "1c", 0.5, 0.5, 0], ["Co", "1d", 0.5, 0.5, 0.5]], "relaxed_in": "r²SCAN", "starting_structure": "a calculated one from the Open Quantum Materials Database"}, "ground_state": {"method": "r²SCAN", "program": "dft", "energy_above_hull_meV_per_atom": 46, "magnetic_order": "antiferromagnetic", "kind_of_order_is_decided_in_this_method": false}, "notes_on_the_results": {"notes": ["In the calculated order, spins are parallel out to 4.35 Å, and opposed in half of the Co–Co pairs at 6.13 Å and in none at 6.15 Å. The real crystal's pattern can be another.", "It isn't an altermagnet, since a translation takes one spin's atoms to the other's, which makes the two spins' bands the same at every k-point. None of the orders that were searched is one.", "The remaining notes are on the crystal's structure and ground state.", "The magnetic order is undecided, since the lowest states are too close to rank with confidence."]}}